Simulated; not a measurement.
{"subject": "A step of wet etching: the Si–O bond of Si(OH)₃–OSiH₃, attacked in water by water, with 6 further water molecules", "context": "The cluster is a free molecule that stands for one site of SiO₂, with no lattice to hold it. The etchant is met in rinses and every aqueous bath. Clusters and etchants are crossed systematically, so this needn't be a workable etch, and one step's rate isn't a film's etch rate.", "cluster_smiles": "O[Si:1](O)(O)[O:2][SiH3]", "etchant_smiles": "[OH2:3]", "numbered_atoms": "1 is the centre, 2 leaves it, and 3 or an atom like it attacks. Protons on N, O, S and halogens are free to move, so the names are of the starting forms.", "total_charge": 0, "method": {"search": "A learned potential (OrbMol-v2), with a correction for the solvent that we fitted to DFT, searched at random for the complexes, intermediates and saddles, with protons passing directly or by way of the other molecules. It kept only paths on which the named etchant breaks the named bond, though a water may bind the centre too, and which leave the cluster's other bonds whole. So an attack by another of the molecules, on another bond or on a capping group may be faster. Most of that search ran on a quicker network that we taught to copy the potential, which then refined the lowest. All structures are closed shells, so no path by way of radicals, or of the solid's own electrons and holes, was searched.", "structures_and_vibrations": "B3LYP-D4 in PySCF, in a C-PCM continuum of water with SMD's radii (but at least 2 Å for metals), then converged the lowest candidates, followed each saddle downhill to both its ends by relaxations in short steps, and gave the vibrations, by differences of its forces. Its basis is def2-SVP on H to F, and def2-TZVP on heavier atoms without the main groups' f functions, with diffuse functions on N, chalcogens and halogens. Every structure, vibration and energy here is from DFT or beyond. ", "energies": "Final energies are single points by PySCF, in the def2-TZVPD basis with density fitting, in SMD's continuum of water at 25 °C, with SMD18's radii for Br and I and at least 2 Å for each metal. Elements past Kr have def2's scalar-relativistic core potentials, and there is no other relativity, no spin–orbit coupling and no counterpoise correction. The second continuum is C-PCM, with 1.2 times the van der Waals radii (1.32 Å for H, and at least 2.4 Å for metals) and no surface tensions. The values in a vacuum are on the same structures. There most ions with two or more negative charges don't bind their last electrons, which only the basis holds in. CCSD(T) is a composite estimate of its basis limit in a vacuum, with ωB97M-V's solvation energy added: Hartree–Fock in quadruple zeta, MP2's correlation extrapolated from triple and quadruple zeta (both by PySCF), and Psi4's DLPNO-CCSD(T) less its local MP2 in triple zeta, with its normal cut-offs, but for a tight one on pairs and looser ones on triples. The bases are jun-cc-pV(n+d)Z for H, B to F and Al to Cl, cc-pwCVnZ for the d block, and aug-cc-pwCVnZ less its highest diffuse shell for the heavier p block, with core potentials from Cu on. The d block's outer cores and the heavier p block's d shells are correlated, and other cores are frozen. On 14 small reactions of ours, the local approximation was 0.014 eV (0.6% of their mean size) from canonical CCSD(T) on average, and at most 0.04 eV (3%), and bound every complex a little too weakly.", "charges_and_bond_orders": "Charges, Wiberg's bond orders (both in intrinsic atomic orbitals) and frontier levels are ωB97M-V's in SMD. Atoms are numbered by their lines in that point's own structure, and angles are in degrees.", "free_energies": "A free energy adds to each method's energy the zero-point and thermal terms of a rigid rotor and harmonic oscillator, with Grimme's free-rotor entropy for soft modes, at 1 mol/L. Each state is the lowest arrangement that was found for it, with no symmetry number or entropy of conformers, so values are for one bond. Changes of conformer and of hydrogen bonds, the moves of protons away from an intermediate's centre or within the reactants' and products' complexes, and a metal's uptake of water are all taken to be fast.", "barriers_and_rates": "The barrier is the largest rise in free energy along the path, from the separate reactants, their complex, or any intermediate that is reached before that rise's top. B3LYP-D4, with estimated thermal terms, judges which minima off the path are so reached. But where such a minimum seemed deep enough to raise the barrier, and its way in lay within about 30 kJ/mol of that top, ωB97M-V at 25 °C settles it for all methods. Every method's barrier is along the path that is lowest by ωB97M-V, which needn't be its own lowest. Rates are Eyring's, with no tunnelling or recrossing. The continuum is that of pure water at 25 °C at every temperature, which is a rough stand-in for a hot or concentrated bath, and its own entropy is counted in the energy. Bringing molecules together costs a gas's entropy here, so a barrier from the separate reactants probably grows too fast with temperature, by roughly 15 kJ/mol in 100 K, and these rates give no reliable activation energy."}, "known_errors": "These calculations missed their check against measurements, in every method. On 31 measured rates of molecules in water, ωB97M-V's barriers are 13 kJ/mol (17%) off on average, which is over a hundredfold in rate. It orders 49 of 53 clearly different pairs of molecules' rates rightly, but its differences are about as far off as the measured ones are large. Against 19 etch rates of Si, Ge and their compounds, each taken as one site's barrier, it's 27 kJ/mol (30%) off, and orders only 16 of 21 clear pairs rightly, so it doesn't predict selectivities. Its 22 activation energies are 30 kJ/mol (51%) too low on average. No molecule tested an oxidation, fluoride's attack on Si, or any bond of Si or Ge but Si–O, and nothing tested HfO₂, ZrO₂, a low-k film or any III–V compound but AlN. For Si–O bonds, ωB97M-V's barriers are 13 kJ/mol (19%) too high on average for four methylsiloxanes with H₃O⁺ and OH⁻, but 30 (30%) too low against six etch rates of silica. In our own tests, three new searches in place of the one, with an earlier and less thorough way of following them up, moved 102 barriers by 4 kJ/mol (6%) on average, 13 of them by over 10, and by at most 26. Converging and vibrating the structures again in a triple-zeta basis on every atom moved 21 smaller cases' barriers by 1.2 kJ/mol (1.4%) on average, and by at most 4. The forces leave out the grid's response. Adding it, on a finer grid, moved 34 structures' free energies by 0.3 kJ/mol on average (0.4% of a typical barrier), and by at most 3.", "separate_reactants": {"about": "The zero of every level is the cluster alone at 1 mol/L, and the etchant together with its waters at 7.9 mol/L, which is pure water's 55.3 shared among such clusters, each in the continuum.", "cluster": {"centre": "Si2", "centre's_charge": 1.97, "centre's_neighbours": [{"atoms": "Si2–O5", "group": "O(Si), which leaves", "length_ang": 1.618, "bond_order": 0.72, "charge": -1.03, "hydrogen_bonds_accepted": 0}, {"atoms": "Si2–O1", "group": "OH", "length_ang": 1.633, "bond_order": 0.75, "charge": -0.91, "hydrogen_bonds_accepted": 0, "angle_from_the_leaving_atom": 112}, {"atoms": "Si2–O3", "group": "OH", "length_ang": 1.638, "bond_order": 0.75, "charge": -0.92, "hydrogen_bonds_accepted": 0, "angle_from_the_leaving_atom": 105}, {"atoms": "Si2–O4", "group": "OH", "length_ang": 1.633, "bond_order": 0.75, "charge": -0.91, "hydrogen_bonds_accepted": 0, "angle_from_the_leaving_atom": 112}], "highest_filled_eV": -11.136, "lowest_empty_eV": 0.59}, "etchant_with_its_waters": {"molecules": "7 H₂O", "highest_filled_eV": -11.264}}, "mechanism": "associative: the centre takes a new group, and the bond breaks afterwards", "lowest_path_found": [{"point": "the reactants' complex", "molecules": "Si₂H₆O₄ + 7 H₂O", "free_energy_at_25_C_kJ_per_mol": {"ωB97M-V": 9.3, "PBE0-D3(BJ)": 2.4, "r²SCAN-D4": 0.7, "LC-ωPBE-D3(BJ)": 12.2, "ωB97M-V in C-PCM": 7.5}, "energy_without_thermal_terms_by_ωB97M-V_kJ_per_mol": -59.2, "centre": "Si2", "centre's_charge": 1.94, "centre's_neighbours": [{"atoms": "Si2–O5", "group": "O(Si), which leaves", "length_ang": 1.621, "bond_order": 0.73, "charge": -1.02, "hydrogen_bonds_accepted": 0}, {"atoms": "Si2–O1", "group": "OH", "length_ang": 1.628, "bond_order": 0.78, "charge": -0.94, "hydrogen_bonds_accepted": 0, "angle_from_the_leaving_atom": 109}, {"atoms": "Si2–O3", "group": "OH", "length_ang": 1.641, "bond_order": 0.73, "charge": -0.91, "hydrogen_bonds_accepted": 1, "angle_from_the_leaving_atom": 111}, {"atoms": "Si2–O4", "group": "OH", "length_ang": 1.64, "bond_order": 0.73, "charge": -0.91, "hydrogen_bonds_accepted": 1, "angle_from_the_leaving_atom": 106}]}, {"point": "saddle 1", "what": "Between the two ends of its descents, Si2–O13 forms and H24 moves from O13 to O9.", "unstable_mode_per_cm": "496i", "that_mode_mostly_changes": ["O13–H24", "O9–H24"], "free_energy_at_25_C_kJ_per_mol": {"ωB97M-V": 65.1, "PBE0-D3(BJ)": 59.2, "r²SCAN-D4": 50.6, "LC-ωPBE-D3(BJ)": 61.9, "ωB97M-V in C-PCM": 71.5}, "energy_without_thermal_terms_by_ωB97M-V_kJ_per_mol": 1.3, "note": "By ωB97M-V, with the thermal terms, it lies under a neighbouring minimum, and so is no barrier from that side.", "centre": "Si2", "centre's_charge": 1.86, "centre's_neighbours": [{"atoms": "Si2–O5", "group": "O(Si), which leaves", "length_ang": 1.755, "bond_order": 0.54, "charge": -1.01, "hydrogen_bonds_accepted": 1}, {"atoms": "Si2–O1", "group": "OH", "length_ang": 1.671, "bond_order": 0.7, "charge": -0.91, "hydrogen_bonds_accepted": 0, "angle_from_the_leaving_atom": 90}, {"atoms": "Si2–O3", "group": "OH", "length_ang": 1.693, "bond_order": 0.66, "charge": -0.89, "hydrogen_bonds_accepted": 1, "angle_from_the_leaving_atom": 91}, {"atoms": "Si2–O4", "group": "OH", "length_ang": 1.677, "bond_order": 0.7, "charge": -0.91, "hydrogen_bonds_accepted": 0, "angle_from_the_leaving_atom": 91}, {"atoms": "Si2–O13", "group": "OH", "length_ang": 1.85, "bond_order": 0.47, "charge": -0.8, "hydrogen_bonds_accepted": 1, "angle_from_the_leaving_atom": 178}], "other_changing_bonds": [{"atoms": "O9–H24", "length_ang": 1.164, "bond_order": 0.47}, {"atoms": "O13–H24", "length_ang": 1.26, "bond_order": 0.38}]}, {"point": "intermediate 1", "what": "an adduct", "molecules": "Si₂H₇O₅⁻ + H₃O⁺ + 5 H₂O", "free_energy_at_25_C_kJ_per_mol": {"ωB97M-V": 78.0, "PBE0-D3(BJ)": 72.2, "r²SCAN-D4": 61.6, "LC-ωPBE-D3(BJ)": 77.3, "ωB97M-V in C-PCM": 82.5}, "energy_without_thermal_terms_by_ωB97M-V_kJ_per_mol": -1.7, "centre": "Si2", "centre's_charge": 1.86, "centre's_neighbours": [{"atoms": "Si2–O5", "group": "O(Si), which leaves", "length_ang": 1.788, "bond_order": 0.51, "charge": -1.02, "hydrogen_bonds_accepted": 1}, {"atoms": "Si2–O1", "group": "OH", "length_ang": 1.684, "bond_order": 0.69, "charge": -0.91, "hydrogen_bonds_accepted": 0, "angle_from_the_leaving_atom": 89}, {"atoms": "Si2–O3", "group": "OH", "length_ang": 1.698, "bond_order": 0.66, "charge": -0.88, "hydrogen_bonds_accepted": 1, "angle_from_the_leaving_atom": 89}, {"atoms": "Si2–O4", "group": "OH", "length_ang": 1.766, "bond_order": 0.56, "charge": -0.9, "hydrogen_bonds_accepted": 1, "angle_from_the_leaving_atom": 176}, {"atoms": "Si2–O13", "group": "OH", "length_ang": 1.704, "bond_order": 0.64, "charge": -0.86, "hydrogen_bonds_accepted": 1, "angle_from_the_leaving_atom": 90}]}, {"point": "saddle 2", "what": "Between the two ends of its descents, H23 moves from O8 to O5.", "unstable_mode_per_cm": "552i", "that_mode_mostly_changes": ["O8–H23", "O5–H23"], "free_energy_at_25_C_kJ_per_mol": {"ωB97M-V": 74.6, "PBE0-D3(BJ)": 69.9, "r²SCAN-D4": 62.2, "LC-ωPBE-D3(BJ)": 72.5, "ωB97M-V in C-PCM": 78.0}, "energy_without_thermal_terms_by_ωB97M-V_kJ_per_mol": 11.3, "note": "By ωB97M-V, with the thermal terms, it lies under a neighbouring minimum, and so is no barrier from that side.", "centre": "Si2", "centre's_charge": 1.86, "centre's_neighbours": [{"atoms": "Si2–O5", "group": "OH(Si), which leaves", "length_ang": 1.882, "bond_order": 0.42, "charge": -0.91, "hydrogen_bonds_accepted": 0}, {"atoms": "Si2–O1", "group": "OH", "length_ang": 1.677, "bond_order": 0.69, "charge": -0.9, "hydrogen_bonds_accepted": 0, "angle_from_the_leaving_atom": 85}, {"atoms": "Si2–O3", "group": "OH", "length_ang": 1.665, "bond_order": 0.72, "charge": -0.92, "hydrogen_bonds_accepted": 0, "angle_from_the_leaving_atom": 90}, {"atoms": "Si2–O4", "group": "OH", "length_ang": 1.69, "bond_order": 0.66, "charge": -0.88, "hydrogen_bonds_accepted": 1, "angle_from_the_leaving_atom": 86}, {"atoms": "Si2–O13", "group": "OH", "length_ang": 1.751, "bond_order": 0.58, "charge": -0.91, "hydrogen_bonds_accepted": 1, "angle_from_the_leaving_atom": 176}], "other_changing_bonds": [{"atoms": "O5–H23", "length_ang": 1.199, "bond_order": 0.42}, {"atoms": "O8–H23", "length_ang": 1.216, "bond_order": 0.41}]}, {"point": "intermediate 2", "what": "an adduct", "molecules": "Si₂H₈O₅ + 6 H₂O", "free_energy_at_25_C_kJ_per_mol": {"ωB97M-V": 71.6, "PBE0-D3(BJ)": 71.5, "r²SCAN-D4": 66.3, "LC-ωPBE-D3(BJ)": 72.9, "ωB97M-V in C-PCM": 71.4}, "energy_without_thermal_terms_by_ωB97M-V_kJ_per_mol": 4.8, "centre": "Si2", "centre's_charge": 1.88, "centre's_neighbours": [{"atoms": "Si2–O5", "group": "OH(Si), which leaves", "length_ang": 1.995, "bond_order": 0.33, "charge": -0.85, "hydrogen_bonds_accepted": 0}, {"atoms": "Si2–O1", "group": "OH", "length_ang": 1.668, "bond_order": 0.7, "charge": -0.9, "hydrogen_bonds_accepted": 0, "angle_from_the_leaving_atom": 81}, {"atoms": "Si2–O3", "group": "OH", "length_ang": 1.648, "bond_order": 0.75, "charge": -0.93, "hydrogen_bonds_accepted": 0, "angle_from_the_leaving_atom": 89}, {"atoms": "Si2–O4", "group": "OH", "length_ang": 1.679, "bond_order": 0.67, "charge": -0.88, "hydrogen_bonds_accepted": 1, "angle_from_the_leaving_atom": 84}, {"atoms": "Si2–O13", "group": "OH", "length_ang": 1.727, "bond_order": 0.61, "charge": -0.9, "hydrogen_bonds_accepted": 1, "angle_from_the_leaving_atom": 176}]}, {"point": "saddle 3", "what": "Between the two ends of its descents, Si2–O5 breaks.", "unstable_mode_per_cm": "123i", "that_mode_mostly_changes": ["Si2–O5"], "free_energy_at_25_C_kJ_per_mol": {"ωB97M-V": 70.6, "PBE0-D3(BJ)": 72.0, "r²SCAN-D4": 67.3, "LC-ωPBE-D3(BJ)": 73.0, "ωB97M-V in C-PCM": 72.3}, "energy_without_thermal_terms_by_ωB97M-V_kJ_per_mol": 3.4, "note": "By ωB97M-V, with the thermal terms, it lies under a neighbouring minimum, and so is no barrier from that side.", "centre": "Si2", "centre's_charge": 1.9, "centre's_neighbours": [{"atoms": "Si2–O5", "group": "OH(Si), which leaves", "length_ang": 2.188, "bond_order": 0.24, "charge": -0.86, "hydrogen_bonds_accepted": 0}, {"atoms": "Si2–O1", "group": "OH", "length_ang": 1.652, "bond_order": 0.72, "charge": -0.9, "hydrogen_bonds_accepted": 0, "angle_from_the_leaving_atom": 80}, {"atoms": "Si2–O3", "group": "OH", "length_ang": 1.657, "bond_order": 0.72, "charge": -0.89, "hydrogen_bonds_accepted": 1, "angle_from_the_leaving_atom": 82}, {"atoms": "Si2–O4", "group": "OH", "length_ang": 1.66, "bond_order": 0.7, "charge": -0.87, "hydrogen_bonds_accepted": 1, "angle_from_the_leaving_atom": 81}, {"atoms": "Si2–O13", "group": "OH", "length_ang": 1.692, "bond_order": 0.65, "charge": -0.9, "hydrogen_bonds_accepted": 1, "angle_from_the_leaving_atom": 177}]}, {"point": "the products' complex", "molecules": "SiH₄O₄ + SiH₄O + 6 H₂O", "free_energy_at_25_C_kJ_per_mol": {"ωB97M-V": 23.7, "PBE0-D3(BJ)": 15.8, "r²SCAN-D4": 14.8, "LC-ωPBE-D3(BJ)": 23.1, "ωB97M-V in C-PCM": 24.4}, "energy_without_thermal_terms_by_ωB97M-V_kJ_per_mol": -34.2, "centre": "Si2", "centre's_charge": 1.93, "centre's_neighbours": [{"atoms": "Si2–O5", "group": "OH(Si), which leaves", "length_ang": 3.64, "bond_order": 0, "charge": -0.9, "hydrogen_bonds_accepted": 1}, {"atoms": "Si2–O1", "group": "OH", "length_ang": 1.627, "bond_order": 0.78, "charge": -0.94, "hydrogen_bonds_accepted": 0}, {"atoms": "Si2–O3", "group": "OH", "length_ang": 1.648, "bond_order": 0.72, "charge": -0.91, "hydrogen_bonds_accepted": 1}, {"atoms": "Si2–O4", "group": "OH", "length_ang": 1.623, "bond_order": 0.79, "charge": -0.94, "hydrogen_bonds_accepted": 0}, {"atoms": "Si2–O8", "group": "OH", "length_ang": 1.648, "bond_order": 0.72, "charge": -0.92, "hydrogen_bonds_accepted": 1}]}], "barrier": {"at_25_C_kJ_per_mol": {"ωB97M-V": 78.0, "PBE0-D3(BJ)": 72.2, "r²SCAN-D4": 67.3, "LC-ωPBE-D3(BJ)": 77.3, "ωB97M-V in C-PCM": 82.5}, "range_over_the_methods_kJ_per_mol": 15.2, "that_range_as_percent_of_ωB97M-V's_barrier": 19, "by_ωB97M-V_it_runs": "from the separate reactants to intermediate 1", "its_parts_by_ωB97M-V_kJ_per_mol": {"energy_in_a_vacuum": -23.9, "the_continuum": 22.2, "zero_point_energy": 20.4, "thermal_enthalpy": -8.8, "minus_T_times_entropy": 68.1}, "the_same_rise_by_the_structures'_B3LYP-D4_kJ_per_mol": 77.0}, "rates": [{"celsius": 25, "barrier_by_ωB97M-V_kJ_per_mol": 78.0, "log10_of_the_rate_per_second_in_pure_water": {"ωB97M-V": -0.9, "PBE0-D3(BJ)": 0.1, "r²SCAN-D4": 1.0, "LC-ωPBE-D3(BJ)": -0.7, "ωB97M-V in C-PCM": -1.7}}, {"celsius": 80, "barrier_by_ωB97M-V_kJ_per_mol": 90.2, "log10_of_the_rate_per_second_in_pure_water": {"ωB97M-V": -0.5, "PBE0-D3(BJ)": 0.4, "r²SCAN-D4": 1.3, "LC-ωPBE-D3(BJ)": -0.4, "ωB97M-V in C-PCM": -1.1}}, {"celsius": 160, "barrier_by_ωB97M-V_kJ_per_mol": 108.1, "log10_of_the_rate_per_second_in_pure_water": {"ωB97M-V": -0.1, "PBE0-D3(BJ)": 0.6, "r²SCAN-D4": 1.6, "LC-ωPBE-D3(BJ)": 0.0, "ωB97M-V in C-PCM": -0.6}}], "another_path": {"mechanism": "associative: the centre takes a new group, and the bond breaks afterwards", "points": ["the reactants' complex", "saddle 1", "intermediate 1", {"point": "saddle 4", "what": "Between the two ends of its descents, Si2–O5 breaks and H23 moves from O8 to O5.", "unstable_mode_per_cm": "608i", "that_mode_mostly_changes": ["O5–H23", "O8–H23"], "free_energy_at_25_C_kJ_per_mol": {"ωB97M-V": 76.3, "PBE0-D3(BJ)": 73.0, "r²SCAN-D4": 63.8, "LC-ωPBE-D3(BJ)": 75.6, "ωB97M-V in C-PCM": 81.4}, "energy_without_thermal_terms_by_ωB97M-V_kJ_per_mol": 8.9, "note": "By ωB97M-V, with the thermal terms, it lies under a neighbouring minimum, and so is no barrier from that side.", "centre": "Si2", "centre's_charge": 1.86, "centre's_neighbours": [{"atoms": "Si2–O5", "group": "O(Si), which leaves", "length_ang": 1.926, "bond_order": 0.39, "charge": -0.92, "hydrogen_bonds_accepted": 1}, {"atoms": "Si2–O1", "group": "OH", "length_ang": 1.672, "bond_order": 0.7, "charge": -0.9, "hydrogen_bonds_accepted": 0, "angle_from_the_leaving_atom": 85}, {"atoms": "Si2–O3", "group": "OH", "length_ang": 1.675, "bond_order": 0.69, "charge": -0.89, "hydrogen_bonds_accepted": 1, "angle_from_the_leaving_atom": 88}, {"atoms": "Si2–O4", "group": "OH", "length_ang": 1.73, "bond_order": 0.6, "charge": -0.91, "hydrogen_bonds_accepted": 1, "angle_from_the_leaving_atom": 176}, {"atoms": "Si2–O13", "group": "OH", "length_ang": 1.684, "bond_order": 0.67, "charge": -0.88, "hydrogen_bonds_accepted": 1, "angle_from_the_leaving_atom": 86}], "other_changing_bonds": [{"atoms": "O5–H23", "length_ang": 1.21, "bond_order": 0.41}, {"atoms": "O8–H23", "length_ang": 1.209, "bond_order": 0.42}]}, "the products' complex"], "barrier_at_25_C_kJ_per_mol": {"ωB97M-V": 78.0, "PBE0-D3(BJ)": 73.0, "r²SCAN-D4": 63.8, "LC-ωPBE-D3(BJ)": 77.3, "ωB97M-V in C-PCM": 82.5}}, "net_reaction": {"about": "That bond's reaction with the neutral reagent, between separate molecules in the continuum with no explicit water, each at 1 mol/L but for water, which is pure. Against eight measured equilibria, ωB97M-V's net reactions are 28 kJ/mol (109%) too favourable for the four in which HF replaces a borate's OH, and 6 (47%) off on average for the rest.", "smiles": "O + O[Si](O)(O)O[SiH3] >> O[SiH3] + O[Si](O)(O)O", "free_energy_at_25_C_kJ_per_mol": {"ωB97M-V": 4.7, "PBE0-D3(BJ)": 5.0, "r²SCAN-D4": 3.9, "LC-ωPBE-D3(BJ)": 6.6, "CCSD(T)": 7.1, "ωB97M-V in C-PCM": 5.4}, "energy_without_thermal_terms_by_ωB97M-V_kJ_per_mol": 17.2}, "starts_in_the_search": 10279, "series": ["Si–OSiH₃, with OH or F on the centre, in which what changes is the number of F groups on the centre", "Si–OSiH₃, with OH or OSiH₃ on the centre, in which what changes is the number of OSiH₃ groups on the centre", "Si(OH)₂–OSiH₃, with OH or O⁻ on the centre, in which what changes is the number of O⁻ groups on the centre", "Si(OH)₃ bound to another Si through O, in which what changes is the group that leaves", "Si–OSiH₃, with OH or CH₃ on the centre, in which what changes is the number of CH₃ groups on the centre", "Si–OSiH₃, with OH or H on the centre, in which what changes is the number of H groups on the centre", "Si–OSiH₃, with OH or NH₂ on the centre, in which what changes is the number of NH₂ groups on the centre", "Si(OH)₃ bound to SiH₃ through a bridge, in which what changes is the bridge", "Si(OH)₃–OSiH₃ with each etchant"], "structures_ang": {"the separate cluster": ["O -1.291 1.929 0.038", "Si -0.788 0.436 0.470", "O 0.247 0.451 1.739", "O -2.203 -0.311 0.795", "O 0.019 -0.307 -0.720", "Si 1.414 -0.958 -1.309", "H -0.630 2.605 -0.171", "H -0.037 0.858 2.571", "H -2.192 -1.245 1.052", "H 2.207 0.100 -1.977", "H 2.203 -1.549 -0.201", "H 1.050 -2.008 -2.287"], "the reactants' complex": ["O 1.682 2.255 -0.349", "Si 0.458 1.371 -0.956", "O 0.959 -0.190 -1.029", "O -0.913 1.515 -0.066", "O 0.098 1.934 -2.432", "Si 0.203 1.792 -4.068", "O -2.754 -0.551 -0.064", "O -0.839 -2.179 -1.085", "O -0.558 1.208 2.576", "O 0.271 -2.917 1.402", "O 2.450 -1.169 1.069", "O -1.669 -1.239 2.464", "O 2.196 1.387 2.161", "H 1.958 2.022 0.581", "H 0.290 -0.922 -1.127", "H -0.812 1.482 0.925", "H 0.471 0.381 -4.438", "H 1.299 2.655 -4.568", "H -1.084 2.229 -4.655", "H -2.234 0.280 -0.160", "H -3.647 -0.357 -0.387", "H -1.666 -1.699 -0.830", "H -1.033 -2.641 -1.915", "H -1.047 1.767 3.199", "H -0.958 0.296 2.645", "H -0.092 -2.829 0.495", "H 1.097 -2.385 1.373", "H 2.039 -0.833 0.237", "H 3.311 -1.532 0.810", "H -2.191 -1.069 1.651", "H -0.960 -1.859 2.164", "H 1.260 1.336 2.462", "H 2.413 0.461 1.911"], "saddle 1": ["O 1.497 -0.053 -0.618", "Si 0.426 1.147 -1.069", "O -1.202 1.104 -0.606", "O 0.962 2.478 -1.937", "O 0.073 0.273 -2.549", "Si 0.227 0.638 -4.136", "O -2.170 -0.453 1.456", "O -0.550 -2.315 -1.894", "O 1.037 0.942 2.682", "O -0.472 -2.565 0.815", "O 1.679 -1.559 2.174", "O -1.357 0.692 3.737", "O 0.773 2.018 0.527", "H 1.932 0.039 0.240", "H -1.762 0.753 -1.315", "H 1.323 3.201 -1.407", "H 1.636 0.912 -4.523", "H -0.604 1.806 -4.529", "H -0.241 -0.543 -4.908", "H -1.840 0.161 0.759", "H -1.629 -1.263 1.316", "H -0.301 -1.392 -2.154", "H 0.104 -2.882 -2.330", "H 0.895 1.448 1.644", "H 1.296 -0.021 2.523", "H -0.739 -3.473 1.024", "H -0.465 -2.507 -0.178", "H 0.924 -1.975 1.684", "H 1.800 -2.100 2.970", "H -1.747 0.270 2.920", "H -1.845 1.522 3.860", "H 0.136 0.910 3.137", "H 0.203 2.787 0.681"], "intermediate 1": ["O 0.707 2.875 -1.033", "Si 0.475 1.401 -0.252", "O 1.769 0.335 0.015", "O 0.799 2.059 1.354", "O 0.207 0.627 -1.841", "Si 0.004 1.231 -3.347", "O -2.853 -0.390 -1.442", "O -0.554 -1.948 -1.495", "O 0.693 0.376 3.454", "O -0.324 -2.608 1.169", "O 2.093 -1.524 1.961", "O -1.368 -0.538 2.237", "O -1.110 0.997 0.226", "H 0.956 3.600 -0.443", "H 1.946 -0.196 -0.775", "H 0.152 2.726 1.625", "H 1.238 1.869 -3.878", "H -1.104 2.219 -3.424", "H -0.337 0.091 -4.239", "H -2.217 -1.133 -1.533", "H -3.567 -0.734 -0.885", "H -0.368 -2.428 0.197", "H -0.165 -1.052 -1.677", "H 1.322 -0.334 3.201", "H -0.605 -0.210 2.849", "H -0.228 -2.532 -2.195", "H -1.016 -1.425 1.829", "H 2.990 -1.888 1.949", "H 2.068 -0.825 1.257", "H -1.330 0.126 1.443", "H 0.607 -2.407 1.425", "H 0.811 1.051 2.727", "H -1.690 0.590 -0.460"], "saddle 2": ["O 1.655 2.219 -1.728", "Si 0.802 1.376 -0.555", "O 1.413 -0.050 0.050", "O -0.779 1.829 -0.166", "O 0.055 0.454 -2.015", "Si 0.196 0.869 -3.625", "O -2.543 -0.126 0.478", "O -1.335 -1.448 -1.485", "O 0.428 1.487 3.193", "O 0.642 -2.819 -0.430", "O 0.285 -2.980 2.233", "O -1.147 -0.761 2.824", "O 1.419 2.310 0.792", "H 2.146 2.987 -1.406", "H 1.236 -0.883 -0.419", "H -0.812 2.432 0.592", "H 1.572 0.677 -4.133", "H -0.267 2.250 -3.882", "H -0.704 -0.073 -4.338", "H -2.003 0.668 0.228", "H -3.471 0.151 0.448", "H -1.914 -1.110 -0.747", "H -0.650 -0.484 -1.770", "H 1.189 1.281 3.757", "H -0.575 0.035 2.945", "H -0.675 -2.082 -1.071", "H 0.542 -2.945 0.554", "H 1.123 -2.923 2.716", "H -0.211 -2.150 2.470", "H -1.704 -0.554 2.042", "H 0.890 -3.682 -0.794", "H 0.821 1.787 2.332", "H 2.379 2.257 0.909"], "intermediate 2": ["O 1.663 2.132 -1.722", "Si 0.807 1.388 -0.498", "O 1.340 -0.052 0.098", "O -0.783 1.844 -0.207", "O 0.031 0.412 -2.055", "Si 0.235 0.829 -3.672", "O -2.558 -0.102 0.545", "O -1.509 -1.532 -1.535", "O 0.448 1.488 3.242", "O 0.670 -2.706 -0.440", "O 0.267 -3.033 2.209", "O -1.105 -0.780 2.835", "O 1.408 2.342 0.811", "H 2.156 2.924 -1.465", "H 1.132 -0.908 -0.328", "H -0.856 2.487 0.515", "H 1.622 0.591 -4.117", "H -0.180 2.225 -3.916", "H -0.674 -0.086 -4.406", "H -2.010 0.667 0.251", "H -3.470 0.221 0.597", "H -2.024 -1.167 -0.777", "H -0.627 -0.367 -1.857", "H 1.220 1.285 3.793", "H -0.535 0.014 2.970", "H -0.819 -2.114 -1.131", "H 0.573 -2.911 0.528", "H 1.088 -3.031 2.724", "H -0.201 -2.192 2.463", "H -1.673 -0.555 2.065", "H 1.170 -3.438 -0.830", "H 0.825 1.802 2.382", "H 2.369 2.321 0.928"], "saddle 3": ["O 2.067 1.959 -1.500", "Si 1.562 0.860 -0.376", "O 2.320 -0.614 -0.387", "O -0.021 0.957 0.116", "O 0.607 0.056 -2.172", "Si 0.222 0.957 -3.525", "O -2.490 0.052 -0.575", "O -0.868 -1.987 -1.556", "O 1.064 0.737 3.449", "O 0.525 -2.603 0.729", "O -3.136 -0.410 2.057", "O -0.652 -1.375 2.870", "O 2.233 1.460 1.058", "H 2.510 2.743 -1.142", "H 2.297 -1.084 -1.234", "H -0.139 1.224 1.041", "H 1.440 1.215 -4.323", "H -0.425 2.232 -3.144", "H -0.730 0.143 -4.320", "H -1.610 0.476 -0.427", "H -2.992 0.663 -1.135", "H -1.633 -1.446 -1.261", "H 0.042 -0.770 -1.975", "H 0.631 1.532 3.796", "H -0.092 -0.592 3.079", "H -0.434 -2.284 -0.715", "H 1.249 -1.992 0.491", "H -3.808 -1.106 2.113", "H -3.014 -0.248 1.090", "H -1.529 -1.014 2.602", "H 0.084 -2.169 1.505", "H 1.522 1.033 2.627", "H 3.195 1.397 1.145"], "the products' complex": ["O 1.627 -2.735 -0.189", "Si 1.119 -1.240 0.203", "O -0.317 -1.235 1.010", "O 2.251 -0.623 1.190", "O 0.345 2.166 -0.822", "Si 1.493 3.323 -0.526", "O 0.301 -3.983 -2.187", "O 0.942 -0.400 -1.204", "O 1.645 1.476 2.755", "O -1.030 0.876 2.561", "O -2.493 -1.639 -0.505", "O -1.980 2.253 0.409", "O -0.954 -1.603 -2.792", "H 1.150 -3.229 -0.908", "H -0.556 2.241 -0.382", "H 2.043 0.158 1.771", "H 1.181 4.049 0.729", "H 1.549 4.296 -1.647", "H 2.803 2.641 -0.416", "H -0.350 -4.619 -1.852", "H -0.231 -3.227 -2.529", "H -1.142 -1.417 0.477", "H 0.704 0.563 -1.109", "H 1.984 1.354 3.654", "H 0.668 1.361 2.829", "H -1.572 0.620 3.322", "H -0.820 0.038 2.077", "H -2.878 -2.521 -0.388", "H -2.094 -1.649 -1.407", "H -1.745 1.816 1.265", "H -2.258 3.151 0.645", "H -0.247 -1.054 -2.376", "H -1.139 -1.208 -3.658"], "saddle 4": ["O 0.785 2.581 -1.343", "Si 0.565 1.303 -0.288", "O -0.989 1.030 0.274", "O 1.048 2.111 1.163", "O 0.106 0.292 -1.861", "Si 0.018 0.816 -3.437", "O -3.082 -0.373 -1.079", "O -0.837 -1.858 -1.291", "O 1.234 0.541 3.456", "O -0.225 -2.533 1.169", "O 2.303 -1.577 1.912", "O -1.278 -0.415 2.599", "O 1.818 0.199 -0.081", "H 1.143 3.383 -0.936", "H -1.644 0.620 -0.325", "H 0.424 2.791 1.454", "H 1.340 1.258 -3.936", "H -0.977 1.901 -3.600", "H -0.426 -0.359 -4.227", "H -3.467 -0.089 -1.924", "H -3.841 -0.557 -0.503", "H -1.779 -1.565 -1.209", "H -0.312 -0.811 -1.592", "H 1.211 1.134 2.665", "H -0.462 -0.132 3.071", "H -0.554 -2.128 -0.354", "H 0.725 -2.393 1.379", "H 2.238 -0.905 1.188", "H 3.196 -1.948 1.854", "H -1.262 0.154 1.793", "H -0.676 -1.846 1.722", "H 1.724 -0.242 3.132", "H 1.932 -0.385 -0.845"]}, "run_times": ["search by a learned potential (OrbMol-v2) plus a model of solvation (33 atoms): 955 s on 32 vCPUs (Intel Xeon).", "convergence of saddles, with the descents to their ends, by B3LYP-D4 in C-PCM water, in PySCF, 4 runs (33 atoms): 997 to 1,195 s each on 16 vCPUs (AMD EPYC, Intel Xeon).", "relaxation of the lowest candidates by B3LYP-D4 in C-PCM water, in PySCF, 4 runs (33 atoms): 437 to 654 s each on 16 vCPUs (AMD EPYC).", "vibrations by B3LYP-D4 in C-PCM water, in PySCF, 8 runs (33 atoms): 810 to 1,094 s each on 32 vCPUs (AMD EPYC, Intel Xeon).", "search by a learned potential (OrbMol-v2) plus a model of solvation, 2 runs (12 to 21 atoms): 74 to 900 s each on 16 vCPUs (AMD EPYC).", "relaxation of the lowest candidates by B3LYP-D4 in C-PCM water, in PySCF, 5 runs (3 to 21 atoms): 17 to 242 s each on 4 vCPUs (AMD EPYC).", "vibrations by B3LYP-D4 in C-PCM water, in PySCF, 4 runs (3 to 12 atoms): 7 to 177 s each on 4 vCPUs (AMD EPYC).", "vibrations by B3LYP-D4 in C-PCM water, in PySCF (21 atoms): 243 s on 16 vCPUs (AMD EPYC).", "search by a learned potential (OrbMol-v2) plus a model of solvation, 3 runs (3 to 9 atoms): 10 to 208 s each on 4 vCPUs (AMD EPYC).", "def2-TZVPD single points in PySCF, in four functionals in SMD water, and in ωB97M-V also in C-PCM and a vacuum, 8 runs (33 atoms): 654 to 770 s each on 8 vCPUs (AMD EPYC).", "def2-TZVPD single points in PySCF, in four functionals in SMD water, and in ωB97M-V also in C-PCM and a vacuum, 5 runs (3 to 21 atoms): 18 to 243 s each on 4 vCPUs (AMD EPYC, Intel Xeon)."]}